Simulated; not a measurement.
{"formula": "Cu3Mg(OH)6Cl2", "space_group": "P-3m1", "property": "relaxed structure and ground state", "method": {"name": "r²SCAN+rVV10", "program": "dft", "in_general": "The crystal is relaxed with density functional theory in a plane-wave PAW code, using r²SCAN+rVV10, with spin. That is r²SCAN, a meta-GGA functional, with the nonlocal rVV10 term for dispersion forces. DFT starts from a learned potential's guess (PET-MAD or PET-OMat) where that lies near the starting structure, and from the starting structure too where the guess goes far. A few collinear magnetic orders are tried wherever a moment survives, and the relaxation keeps the starting symmetry unless such an order lowers it. All this is at 0 K, for perfectly ordered crystals, without zero-point energy, spin–orbit coupling or a Hubbard U."}, "caution": "Some of these results are doubtful; see the notes after them.", "values": {"volume_Å3_per_atom": 10.56, "density_g_per_cm3": 3.39, "formation_energy_eV_per_atom": -1.234, "cohesive_energy_eV_per_atom": 3.9, "band_gap_eV": 1.3, "least_direct_gap_eV": 1.54, "magnetic_order": "ferromagnetic", "net_spin_moment_μB_per_formula_unit": 3.0, "largest_atomic_spin_moment_μB": 0.7}, "structure": {"cell": {"a": 6.196, "c": 5.717}, "sites": [["Cu", "3e", 0.5, 0, 0], ["Mg", "1a", 0, 0, 0], ["O", "6i", 0.1753, 0.8247, 0.1586], ["H", "6i", 0.2, 0.8, 0.3226], ["Cl", "2d", "1/3", "2/3", 0.628]], "relaxed_in": "r²SCAN+rVV10", "starting_structure": "a measured one from the Crystallography Open Database", "before_relaxation": {"space_group": "P-3m1", "cell": {"a": 6.273, "c": 5.747}, "sites": [["Cu", "3e", 0.5, 0, 0], ["Mg", "1a", 0, 0, 0], ["O", "6i", 0.1759, 0.8241, 0.1558], ["H", "6i", 0.203, 0.797, 0.283], ["Cl", "2d", "1/3", "2/3", 0.6364]]}}, "measured": ["Measured at 293 K: a = 6.273 Å and c = 5.747 Å (Malcherek and Schlüter, Acta Crystallographica B, 2007; COD 2102738). The relaxed volume is 3.0% smaller. In the measured cell, the relaxed fractional coordinates put every atom but H within 0.05 Å of its measured place, and every H within 0.23 Å. A measured place of H is often rough, above all where it was found with X-rays, which hardly see H and put it too near the atom that it is bonded to."], "notes_on_the_results": {"notes": ["Relaxed Cu₃Mg(OH)₆Cl₂: space group P-3m1, 18 atoms in the primitive cell, 10.56 Å³ per atom, 3.39 g/cm³", "Neighbours: Cu has 4 O at 1.97 Å and 2 Cl at 2.78 Å [CuO₄Cl₂ octahedron, uneven bonds, angles 83 to 97°]. Mg has 6 O at 2.09 Å [MgO₆ octahedron, angles 77 to 103°]. O has 1 H at 0.97 Å, 2 Cu at 1.97 Å and 1 Mg at 2.09 Å. H has 1 O at 0.97 Å, and faces 1 Cl at 2.26 Å (O–H···Cl 156°). Cl has 3 H at 2.26 Å on other atoms and 3 Cu at 2.78 Å. The shortest Cu–Cu distance is 3.10 Å and Cu–Mg 3.10 Å.", "The strongest bonds, judged by their lengths, form layers, and the shortest contact between those is H–Cl at 2.26 Å. Between atoms other than H it is O–Cl at 3.17 Å.", "DFT ends in this structure both from the starting structure and from a learned potential's guess.", "Formation energy: −1.234 eV per atom, from fcc Cu (space group Fm-3m), hcp Mg (space group P6_3/mmc), O₂ molecules, H₂ molecules and Cl₂ molecules.", "Magnetism: undecided, since the lowest states are too close to rank with confidence. One has opposed spins and no net moment, and the results here are for another, which is ferromagnetic, with a net moment of 3.00 μB per formula unit (μ₀M = 0.184 T). The moments within atomic spheres, whose radii are about 0.4 of each atom's shortest bond and so grow with it, are Cu 0.70, O 0.07 μB.", "This is the lowest state found from eight collinear starts. On the structure relaxed from parallel spins, rougher runs with fewer k-points give the states these energies in meV per Cu, by the share of Cu–Cu pairs that are opposed: parallel, 0; none at 3.10 Å, none at 5.37 Å and all at 5.72 Å, +0.1; 1/3 at 3.10 Å, 2/3 at 5.37 Å and none at 5.72 Å, +1.8; 2/3 at 3.10 Å, 1/3 at 5.37 Å and all at 5.72 Å, +4.6. With the full k-points, and relaxed only where that promised a gain, the best other state lies 0.1 meV per Cu higher. In the rougher runs, an opposed order at +1.8 meV per Cu has a gap in r²SCAN+rVV10 that is 0.24 eV wider than parallel spins'. The list leaves out further states, from +4.7 up.", "Band gap (r²SCAN+rVV10): 1.30 eV, from the top of the valence bands at Γ in the majority spin to the bottom of the conduction bands at M in the other. The least direct gap within one spin is 1.54 eV, at M."]}, "run_times": {"this_calculation": ["r²SCAN+rVV10 single point, 5 runs (18 atoms): from 9 s (4×4×4 k-mesh, spin-polarised) to 17 s (48 k-points, spin-polarised, light settings) on 4 vCPUs, summing to 59 s.", "r²SCAN+rVV10 single point, 5 runs (36 atoms, 24 k-points, spin-polarised, light settings): 5 to 17 s each on 16 vCPUs, summing to 48 s.", "r²SCAN+rVV10 relaxation, 5 runs (spin-polarised): from 7 s (18 atoms, 48 k-points, 7 steps) to 15 s (18 atoms, 4×4×4 k-mesh, 9 steps) on 16 vCPUs (AMD EPYC), summing to 50 s.", "r²SCAN+rVV10 single point with band energies, 2 runs (18 atoms, 288 k-points, spin-polarised): 11 s (bands at 9 k-points) and 14 s (bands at 58 k-points) on 16 vCPUs (AMD EPYC).", "Together these used 37 vCPU-minutes."]}}